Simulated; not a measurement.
{"formula": "MgBe2P2", "space_group": "P-3m1", "property": "spin–orbit splittings at the band edges", "method": {"name": "r²SCAN with spin–orbit coupling", "program": "dft", "known_error": "In our tests on 11 semiconductors with no atom heavier than tellurium, r²SCAN's split-off energies were typically 5% under the measured ones (in Carrier and Wei, arXiv:cond-mat/0403409), while its gaps are usually too narrow, and its spin splittings have had only one test against measurement (Sakano et al., arXiv:1205.3005)."}, "notes": ["The bands, and so the gap, were made self-consistent with spin–orbit coupling, with no atom moved.", "The crystal has an inversion, which with time reversal keeps every level twofold, so no band's spins are split."], "structure": {"cell": {"a": 3.645, "c": 6.203}, "sites": [["Mg", "1a", 0, 0, 0], ["Be", "2d", "1/3", "2/3", 0.3738], ["P", "2d", "1/3", "2/3", 0.7329]], "relaxed_in": "r²SCAN", "starting_structure": "a calculated one from the Materials Project"}, "values": {"r²SCAN_gap_without_the_coupling_eV": 1.07, "r²SCAN_gap_with_the_coupling_eV": 1.05, "valence_top_at": "Γ", "conduction_bottom_at": "K", "valence_spin_splitting_meV": 0, "valence_spin_splitting_coefficient_α_eV_Å": 0, "conduction_spin_splitting_meV": 0, "conduction_spin_splitting_coefficient_α_eV_Å": 0}, "ground_state": {"method": "r²SCAN", "program": "dft", "energy_above_hull_meV_per_atom": 0, "magnetic_order": "none"}, "notes_on_the_results": {"notes": ["Without the coupling, neither edge is a threefold level that lies clear of the other bands, so no split-off energy is given.", "The remaining notes are on the crystal's structure and ground state.", "At its size, the gap in r²SCAN is typically 20 to 40% too narrow, by our tests, and can be under half the real one."]}, "run_times": {"this_property": ["r²SCAN+SOC single point with band energies (5 atoms, 196 k-points, with a search for the band edges over many further k-points): 5 s on 16 vCPUs (AMD EPYC)."]}}